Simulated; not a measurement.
{"formula": "Rb3Ge2Br7", "space_group": "P2_1/c", "property": "orbital make-up of the electronic states", "method": {"name": "r²SCAN+rVV10, with Löwdin's projections of the states", "program": "our DFT code", "known_error": "In our tests on 61 crystals, our DFT code and VASP agreed within 0.05 eV on a centre and 1 point on a share nine times in ten, but another choice of orbitals often changes a share by 10 to 60% of itself, and typically moves a centre by 0.1 eV, or by 0.3 for an early metal's d and 0.7 for a metal's p."}, "notes": ["Our DFT code projects the states on free atoms' orbitals, made orthogonal by Löwdin's method, and our own script averages over energy, so counts and shares are approximate.", "A shell's centre is the mean energy of the middle 80% of its filled states, over all its element's atoms, and its marks are the means around their 10% and 90% points. Its count includes its share of the bonds, so a formally empty shell has one too.", "Energies are from the valence-band top, and states are counted down to −17 eV. A shell may have gaps between its marks, so its centre is a mean and needn't be a level. Weight in a distant band can pull a mark far out, and the centre too.", "The shares of the highest filled and the lowest empty state are means over any states that are degenerate with them. Those within 0.3 eV can differ, since a flatter band nearby can outweigh that state.", "The rest of the states lies in shells that aren't named, such as most elements' outer s, or in no orbital, as between the atoms. Most metals' empty p shells aren't projected on, so their neighbours' counts and shares take in part of that weight.", "These states are calculated without spin–orbit coupling, which would split Br 4p and Rb 4p.", "The remaining notes are on the crystal's structure and ground state.", "The gap of a halide in r²SCAN+rVV10 is typically 25 to 35% too narrow, by our tests."], "structure": {"cell": {"a": 9.965, "b": 12.609, "c": 13.091, "beta": 101.09}, "sites": [["Rb", "4e", 0.0507, 0.1773, 0.4667], ["Rb", "4e", 0.2796, 0.6828, 0.3615], ["Rb", "4e", 0.3868, 0.1932, 0.8119], ["Ge", "4e", 0.1766, 0.0081, 0.1461], ["Ge", "4e", 0.3602, 0.5454, 0.0717], ["Br", "4e", 0.0831, 0.1888, 0.2004], ["Br", "4e", 0.1623, 0.0585, 0.9557], ["Br", "4e", 0.1774, 0.006, 0.6731], ["Br", "4e", 0.1985, 0.5565, 0.8981], ["Br", "4e", 0.2748, 0.7264, 0.614], ["Br", "4e", 0.412, 0.1624, 0.5473], ["Br", "4e", 0.4296, 0.0558, 0.1955]], "relaxed_in": "r²SCAN+rVV10", "starting_structure": "a measured one from the Crystallography Open Database"}, "values": {"filled_shells": {"Rb 4p": {"electrons_per_atom": 6.0, "centre_eV": -9.87, "lower_mark_eV": -10.0, "upper_mark_eV": -9.8}, "Ge 4s": {"electrons_per_atom": 1.9, "centre_eV": -6.02, "lower_mark_eV": -9.4, "upper_mark_eV": -0.4}, "Ge 4p": {"electrons_per_atom": 1.7, "centre_eV": null, "lower_mark_eV": null, "upper_mark_eV": -1.2}, "Br 4p": {"electrons_per_atom": 5.5, "centre_eV": -1.96, "lower_mark_eV": -3.6, "upper_mark_eV": -1.0}}, "shares_within_0.3_eV_of_the_valence_band_top_percent": {"Br 4p": 69, "Ge 4s": 22, "Ge 4p": 7, "the rest": 1}, "shares_within_0.3_eV_of_the_conduction_band_bottom_percent": {"Ge 4p": 67, "Br 4p": 18, "Ge 4s": 2, "the rest": 13}, "shares_of_the_highest_filled_state_percent": {"Br 4p": 68, "Ge 4s": 23, "Ge 4p": 8, "the rest": 1}, "shares_of_the_lowest_empty_state_percent": {"Ge 4p": 69, "Br 4p": 16, "Ge 4s": 2, "the rest": 13}}, "ground_state": {"method": "r²SCAN+rVV10", "program": "our DFT code", "energy_above_hull_meV_per_atom": 0, "magnetic_order": "none"}, "notes_on_the_results": {"notes": ["Part of Ge 4p lies far down, among the s bands, which pull its lower mark down to −13.4 eV, and can pull its centre too, which comes out at −3.89 eV, so neither is given as a value.", "The highest energy at which Rb 4p holds most of the states is −9.72 eV, and the next band begins 2.10 eV above that."]}, "run_times": {"this_property": ["Our DFT code, r²SCAN+rVV10 single point with density of states (48 atoms, 3×3×3 k-mesh, 150-point k-mesh for the density of states): 6.3 min on 16 vCPUs (AMD EPYC)."]}}